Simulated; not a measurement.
{"formula": "WPd3Pt4", "space_group": "I4/mmm", "property": "Bader charges", "method": {"name": "r²SCAN, with Bader's analysis of the density", "program": "our DFT code", "known_error": "In our tests on over 100 crystals, our DFT code's and VASP's mean charges of an element differed by 0.01 e in the median, and by about 0.3 e at most, in perchlorates, where our DFT code's match a calculation with all the electrons."}, "notes": ["Sites are numbered by element in the order of the structure's list, and are given only where an element's atoms differ by 0.05 e or more.", "A Bader charge is not an oxidation state: in a salt it's usually smaller, and in an alloy it also counts how the atoms share the space.", "Our own script averages the atoms' charges, and gives any maximum of the density on a bond between two like atoms of a non-metal or metalloid to those atoms.", "Electrons between the atoms, as in an electride, count as an atom's unless the density has a maximum there.", "The values leave out spin–orbit coupling."], "structure": {"cell": {"a": 3.946, "c": 15.561}, "sites": [["W", "2a", 0, 0, 0], ["Pd", "2b", 0, 0, 0.5], ["Pd", "4e", 0, 0, 0.2523], ["Pt", "8g", 0, 0.5, 0.1195]], "relaxed_in": "r²SCAN", "starting_structure": "a calculated one from the Alexandria database"}, "values": {"mean_charges_e": {"W": 1.44, "Pd": 0.0, "Pt": -0.36}, "charges_of_unlike_sites_e": {"Pd1": -0.1, "Pd2": 0.05}, "mean_basin_volumes_Å3": {"W": 12.5, "Pd": 14.3, "Pt": 16.5}}, "ground_state": {"method": "r²SCAN", "program": "our DFT code", "energy_above_hull_meV_per_atom": 21, "magnetic_order": "none"}, "run_times": {"this_property": ["Our DFT code, r²SCAN single point with Bader charges (8 atoms, 800 k-points): 26 s on 4 vCPUs (AMD EPYC)."]}}